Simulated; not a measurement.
{"material": "amorphous B₃₅Si₃₁C₂₅O₉ at 2.072 g/cm³", "family": "covalent amorphous films", "design": {"base": "B", "second": "O", "second_percent": 9, "third": "Si", "third_percent": 31, "fourth": "C", "fourth_percent": 25, "packing": 81}, "nominal_atomic_percent": {"B": 35.0, "C": 25.0, "O": 9.0, "Si": 31.0}, "method": "One cell of this glass, which learned potentials quenched from the melt and DFT then relaxed. One cell's values scatter about the glass's. Springs hindered gas molecules from forming while it was hot, and O from bonding to C or H. The density is an input. So fast a quench leaves far more dangling bonds than a real film has, and the composition may really crystallise or unmix. VASP then calculated the cells in r²SCAN+rVV10 at one k-point, without spin. A cell counts as relaxed if no force is over 0.15 eV/Å. A learned potential proposes how the ions follow a strain or a field, and directions in which it slides are pinned. That can leave one cell's modulus a fifth too high. The moduli are Voigt's averages, an upper bound. Neighbours are counted within 0.4 Å of the sum of their covalent radii but not across four-membered rings, and their means are over the atoms other than hydrogen. The mean bond length averages each kind of bond's median, and leaves out bonds to hydrogen. The formation energy is from the elements' crystals and molecules, whose runs had their own cutoff and k-meshes, with no correction. The electrons' responses are plain r²SCAN's. The spectrum is of independent electrons on a finer mesh, with the empty bands raised by HSE06's shift. The index is at 633 nm, from ε∞ in a finite field, with that spectrum's dispersion. A defect's absorption can pull a cell's index below √ε∞.", "check_against_measurements": {"summary": "Against measurements on deposited films, at their measured densities, this method's mean error, and its root-mean-square error in a change, were: Young's modulus 15% high and 31% (9 cases, and 4 with no value); index 31% high and 76% (10 cases, and 7 with no value); dielectric constant κ 4% low and 23% (13 cases, and 1 with no value). Over amorphous materials of all sorts, they were 1% high and 2% for 50 bond lengths, and 1% high and 13% for 53 coordination numbers. The index did no better than predicting no change. No formation energy or thermal conductivity was compared.", "properties": {"Young's modulus": {"bar": "missed, with an error in a change of 31%, against a bar of 22% and 143% for predicting no change", "least_change_taken_as_resolved": "37%"}, "dielectric constant κ": {"bar": "missed, with an error in a change of 23%, against a bar of 15% and 40% for predicting no change", "least_change_taken_as_resolved": "27%"}, "mean bond length": {"bar": "missed, with an error in a change of 2.7% among films, against a bar of 2% and 22% for predicting no change", "least_change_taken_as_resolved": "4%"}, "mean coordination number": {"bar": "missed, with an error in a change of 13% (15% among films), against a bar of 10% and 69% for predicting no change", "least_change_taken_as_resolved": "17%"}}, "failed": {"refractive index": "an error in a change of 76%, against a bar of 3.5% and 18% for predicting no change"}}, "atoms_in_the_cell": {"B": 36, "C": 26, "O": 9, "Si": 32}, "density_g_per_cm3": 2.072, "youngs_modulus_gpa": 129.878, "mean_coordination": 3.67, "mean_bond_length_angstrom": 1.846, "formation_energy_ev_per_atom": -0.018, "pressure_gpa": -3.821, "bulk_modulus_gpa": 91.887, "shear_modulus_gpa": 51.358, "hse06_gap_between_levels_at_gamma_ev": 0.435, "failures": ["It gave no response to a field. Its ε∞ was very uneven or far too large, as a level in the gap can make it, and is left out."], "structure_from_the_learned_potential": {"cubic_cell_side_angstrom": 11.181, "positions_angstrom": {"B": [[4.081, 5.864, 8.417], [3.931, 0.263, 6.587], [9.483, 7.479, 0.193], [2.249, 2.081, 8.204], [0.033, 9.0, 7.43], [8.525, 7.813, 4.373], [0.038, 0.8, 9.095], [2.91, 5.114, 6.992], [7.8, 3.134, 0.048], [5.884, 3.66, 9.122], [5.034, 9.457, 8.163], [5.167, 0.899, 5.547], [3.305, 9.373, 6.406], [3.623, 7.124, 2.071], [4.518, 4.449, 9.492], [8.705, 2.978, 1.868], [7.163, 6.943, 10.048], [1.757, 5.652, 10.254], [4.007, 7.203, 9.618], [6.984, 2.7, 9.796], [10.318, 2.397, 3.764], [10.912, 4.259, 9.54], [3.637, 2.844, 5.009], [9.055, 8.072, 8.769], [7.53, 1.239, 9.411], [5.609, 4.928, 8.075], [0.166, 0.313, 3.392], [2.093, 5.283, 5.56], [3.792, 4.506, 5.493], [4.309, 5.792, 10.477], [5.619, 6.996, 10.6], [2.804, 6.617, 10.932], [10.762, 4.065, 5.458], [9.114, 4.962, 0.83], [4.642, 5.396, 6.809], [0.764, 5.436, 3.527]], "C": [[7.0, 7.738, 4.74], [7.832, 4.203, 1.355], [8.385, 7.402, 7.456], [3.767, 10.224, 7.591], [0.944, 4.511, 4.649], [10.803, 0.187, 10.503], [10.265, 9.034, 8.678], [0.452, 1.844, 3.102], [10.681, 8.415, 0.717], [8.305, 10.201, 6.308], [9.854, 5.101, 6.219], [4.818, 5.803, 5.338], [10.905, 8.389, 6.014], [10.332, 0.872, 7.817], [2.581, 7.6, 1.044], [1.626, 1.055, 9.101], [10.265, 2.533, 5.321], [9.063, 9.066, 3.59], [2.831, 8.571, 5.364], [8.381, 10.412, 1.163], [0.127, 10.844, 4.83], [1.834, 9.87, 10.302], [9.001, 2.248, 0.534], [8.068, 11.038, 9.575], [1.144, 4.65, 9.517], [8.392, 7.896, 10.242]], "O": [[10.935, 10.776, 2.288], [1.163, 9.788, 7.519], [3.198, 6.76, 3.276], [9.148, 2.788, 3.138], [5.927, 8.987, 7.266], [9.311, 6.296, 0.816], [0.547, 6.17, 2.51], [4.825, 1.999, 4.827], [0.932, 8.553, 3.264]], "Si": [[2.659, 4.015, 8.629], [2.474, 1.642, 6.287], [9.146, 0.521, 0.003], [9.537, 4.522, 8.093], [8.93, 2.233, 8.041], [11.162, 9.523, 10.338], [9.651, 6.991, 5.995], [9.856, 9.566, 1.976], [7.647, 10.325, 2.993], [1.893, 2.992, 3.73], [6.526, 5.905, 4.682], [3.276, 6.768, 4.93], [2.19, 10.5, 8.599], [8.408, 2.356, 5.794], [6.308, 8.422, 3.149], [7.979, 4.639, 6.013], [5.279, 9.003, 10.184], [7.247, 0.366, 5.246], [7.52, 5.789, 8.25], [1.409, 0.616, 10.949], [7.308, 8.575, 6.473], [10.428, 3.486, 0.167], [3.089, 8.73, 10.861], [1.092, 2.484, 1.436], [0.116, 1.128, 6.112], [9.81, 9.752, 5.189], [9.155, 10.594, 8.05], [1.096, 9.047, 4.855], [6.655, 5.187, 2.365], [5.545, 6.929, 1.443], [0.928, 7.735, 1.847], [7.565, 9.62, 10.767]]}}, "structure_relaxed_by_dft": {"cubic_cell_side_angstrom": 11.181, "positions_angstrom": {"B": [[4.116, 5.982, 8.515], [3.906, 0.215, 6.545], [9.512, 7.466, 0.196], [2.195, 2.147, 8.242], [0.053, 8.971, 7.432], [8.533, 7.764, 4.358], [0.03, 0.776, 9.071], [2.779, 5.025, 6.935], [7.728, 3.117, 0.083], [5.715, 3.599, 9.189], [5.056, 9.472, 8.172], [5.157, 0.852, 5.513], [3.295, 9.431, 6.432], [3.685, 7.174, 2.055], [4.352, 4.468, 9.527], [8.751, 2.975, 1.82], [7.213, 6.914, 10.018], [1.684, 5.827, 10.24], [4.034, 7.312, 9.663], [6.773, 2.605, 9.884], [10.363, 2.36, 3.738], [10.82, 4.283, 9.533], [3.62, 2.822, 4.988], [9.079, 8.036, 8.778], [7.516, 1.237, 9.34], [5.614, 4.816, 8.067], [0.168, 0.317, 3.392], [2.02, 5.372, 5.506], [3.812, 4.44, 5.609], [4.362, 5.872, 10.395], [5.667, 7.025, 10.582], [2.82, 6.736, 10.876], [10.731, 4.034, 5.411], [9.141, 4.943, 0.866], [4.53, 5.386, 6.931], [0.773, 5.408, 3.465]], "C": [[7.001, 7.719, 4.777], [7.831, 4.212, 1.362], [8.384, 7.371, 7.481], [3.779, 10.245, 7.646], [0.896, 4.514, 4.621], [10.797, 0.175, 10.492], [10.287, 8.994, 8.672], [0.506, 1.839, 3.099], [10.708, 8.404, 0.713], [8.33, 10.17, 6.299], [9.807, 5.055, 6.178], [4.742, 5.783, 5.401], [10.913, 8.356, 6.012], [10.342, 0.858, 7.79], [2.639, 7.644, 1.051], [1.608, 1.077, 9.106], [10.27, 2.5, 5.289], [9.07, 9.033, 3.559], [2.828, 8.627, 5.371], [8.394, 10.412, 1.156], [0.119, 10.833, 4.825], [1.844, 9.903, 10.349], [8.973, 2.258, 0.465], [8.098, 11.022, 9.55], [1.014, 4.805, 9.593], [8.435, 7.865, 10.255]], "O": [[10.946, 10.789, 2.277], [1.183, 9.766, 7.525], [3.326, 6.796, 3.268], [9.206, 2.762, 3.081], [5.92, 8.984, 7.243], [9.367, 6.265, 0.828], [0.608, 6.162, 2.448], [4.822, 1.952, 4.793], [0.961, 8.548, 3.261]], "Si": [[2.497, 4.068, 8.623], [2.474, 1.652, 6.317], [9.135, 0.517, 11.14], [9.48, 4.429, 8.056], [8.867, 2.146, 7.98], [11.172, 9.514, 10.337], [9.64, 6.951, 5.994], [9.883, 9.564, 1.952], [7.677, 10.339, 2.99], [1.945, 2.992, 3.744], [6.447, 5.902, 4.766], [3.253, 6.834, 4.919], [2.181, 10.52, 8.624], [8.402, 2.307, 5.731], [6.384, 8.445, 3.174], [7.937, 4.565, 5.978], [5.341, 9.058, 10.195], [7.261, 0.319, 5.224], [7.496, 5.766, 8.28], [1.38, 0.615, 10.943], [7.318, 8.557, 6.5], [10.447, 3.456, 0.165], [3.167, 8.828, 10.906], [1.152, 2.483, 1.424], [0.118, 1.105, 6.113], [9.817, 9.707, 5.188], [9.195, 10.562, 8.046], [1.082, 9.058, 4.853], [6.713, 5.272, 2.409], [5.644, 7.025, 1.422], [0.961, 7.743, 1.832], [7.603, 9.61, 10.754]]}}, "run_times": ["melt and quenches on learned NEPs in LAMMPS, and an anneal on PET-MAD-S 1.6, 6 runs (97 to 103 atoms): 2,668 to 4,630 s each on 4 vCPUs (AMD EPYC, Intel Xeon).", "r²SCAN+rVV10 relaxation in VASP, 6 runs (97 to 103 atoms): 407 to 1,862 s each on 16 vCPUs (AMD EPYC).", "r²SCAN response to a field in VASP, with no result, 2 runs: 69 to 73 s each on 16 vCPUs (AMD EPYC).", "r²SCAN+rVV10 elastic constants in VASP, 6 runs (97 to 103 atoms): 636 to 1,806 s each on 16 vCPUs (AMD EPYC, Intel Xeon).", "HSE06 levels in VASP, 4 runs (97 to 103 atoms): 55 to 183 s each on 16 vCPUs (AMD EPYC, Intel Xeon).", "r²SCAN optical spectrum in VASP, 4 runs (97 to 103 atoms): 426 to 584 s each on 16 vCPUs (AMD EPYC, Intel Xeon).", "r²SCAN response to a field in VASP, 2 runs (97 to 103 atoms): 1,617 to 1,803 s each on 16 vCPUs (AMD EPYC).", "r²SCAN response to a field in VASP (again, by damped steps, as the Born charges had missed their sum rule), 2 runs (97 to 103 atoms): 3,603 to 6,299 s each on 16 vCPUs (Intel Xeon).", "r²SCAN+rVV10 force constants in VASP, 2 runs (97 to 103 atoms): 731 to 811 s each on 16 vCPUs (AMD EPYC)."]}